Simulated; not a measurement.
{"formula": "SrBi2Ta2O9", "space_group": "Aea2", "property": "elastic stiffness", "method": {"name": "r²SCAN, from the stresses under small strains with the atoms relaxed, at 0 K", "program": "dft", "known_error": "In our tests of r²SCAN on semiconductors and insulators without moments, the bulk modulus was typically 6% from the measured one (167 crystals), and the shear modulus 4%, mostly too high (57)."}, "notes": ["The values leave out spin–orbit coupling."], "caution": "Some of these results are doubtful; see the notes after them.", "values": {"bulk_modulus_GPa": null, "shear_modulus_GPa": null, "young_modulus_GPa": null, "poisson_ratio": null, "elastically_stable": null, "elastic_constants_GPa": null, "density_g_per_cm3": 8.61}, "measured": ["Measured on SrBi2Ta2O9 (Cmc21): density 8.801 g/cm³ (from XRD lattice parameters).", "Measured on SrBi2Ta2O9 (orthorhombic layered perovskite, Cmc21): density 8.785 g/cm³ (theoretical density from lattice constants)."], "structure": {"cell": {"a": 5.554, "b": 25.159, "c": 5.585}, "sites": [["Sr", "4a", 0, 0, 0], ["Bi", "8b", -0.0065, 0.2003, 0.1081], ["Ta", "8b", -0.0004, 0.0833, 0.5016], ["O", "4a", 0, 0, 0.4866], ["O", "8b", -0.0113, 0.158, 0.477], ["O", "8b", 0.2384, 0.076, 0.2304], ["O", "8b", 0.2405, 0.4256, 0.2508], ["O", "8b", 0.2545, 0.2499, 0.8035]], "relaxed_in": "r²SCAN", "starting_structure": "a calculated one from the Open Quantum Materials Database"}, "ground_state": {"method": "r²SCAN", "program": "dft", "energy_above_hull_meV_per_atom": 5, "magnetic_order": "none"}, "notes_on_the_results": {"notes": ["A strain of about 1% moves atoms by up to 0.33 Å, too far for the stresses to be taken as linear in it, so there are no reliable elastic constants. The crystal is very soft along that motion, or unstable. Atoms of the site O4, counting that element's sites in the structure's order, move furthest, one of them roughly along [2−1−2], under the strain ε₁ = −1%, ε₄ = +1.5% (x along a and y in the plane of a and b).", "A linear fit to the stresses all the same gives, in GPa, C₁₁ = 211, C₁₂ = 36.2, C₁₃ = 26.1, C₂₂ = 116, C₂₃ = 19.2, C₃₃ = 166, C₄₄ = 63.5, C₅₅ = 90.7, C₆₆ = 46.1 (atoms relaxed under strains of about 1%, x along a and y in the plane of a and b). Hill's mean of those gives a bulk modulus of 70.6 GPa and a shear modulus of 65.1 GPa. These numbers may be far off, and don't count as results.", "The remaining notes are on the crystal's structure and ground state.", "The crystal lies 5 meV per atom above another structure of this formula, a measured one (COD 1525918) in space group Cmc2_1.", "Without spin–orbit coupling, a wide gap in r²SCAN of an oxide of Bi is typically within about 10% of the measured edge of absorption."]}, "run_times": {"this_property": ["r²SCAN relaxation in a fixed cell for the elastic constants, 6 runs (28 atoms, 60 k-points): from 74 s (7 steps) to 1.9 min (13 steps) on 16 vCPUs (AMD EPYC), summing to 9.1 min."]}}